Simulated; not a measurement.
{"formula": "LaGaSi", "space_group": "P3m1", "property": "relaxed structure and formation energy", "method": {"name": "r²SCAN", "program": "dft", "known_error": "On alloys and other crystals with few anions or none in our tests, it missed measured formation enthalpies by 0.05 eV per atom and volumes by 1.5% on average. Its competing phases and elements may have used any of our builds. Put on one zero, their energies agreed within 0.13 meV per atom in nine of ten, but about one magnetic run in fifty ended in another state."}, "notes": ["A learned potential took the relaxation's first steps, and DFT finished it. No distortion of lower symmetry was looked for, except any that an order of spins or orbitals brings, so the crystal may be unstable against one.", "The hull is built from a list of measured and predicted phases of these elements, in the same method. Most of those were relaxed by a learned potential and then loosely by DFT, which in a few left the potential's cell as it was.", "The states at the Fermi level are averaged over about 0.1 eV.", "The formation energy is relative to double hcp La, α-Ga and diamond Si."], "structure": {"cell": {"a": 4.162, "c": 4.53}, "sites": [["La", "1a", 0, 0, 0], ["Ga", "1b", "1/3", "2/3", 0.4551], ["Si", "1c", "2/3", "1/3", 0.5363]], "relaxed_in": "r²SCAN", "before_relaxation": {"source": "a calculated one from the Alexandria database", "space_group": "P3m1", "cell": {"a": 4.192, "c": 4.472}, "sites": [["La", "1a", 0, 0, 0], ["Ga", "1b", "1/3", "2/3", 0.4517], ["Si", "1c", "2/3", "1/3", 0.5415]]}}, "values": {"formation_energy_eV_per_atom": -0.8, "energy_above_hull_meV_per_atom": 10, "cohesive_energy_eV_per_atom": 4.61, "band_gap_eV": 0.0, "states_at_fermi_level_per_eV_per_atom": 0.24, "unenhanced_sommerfeld_coefficient_mJ_per_K2_per_mol_of_atoms": 0.56, "density_g_per_cm3": 5.78, "volume_Å3_per_atom": 22.65, "magnetic_order": "none", "dimensions_of_bonding": 3, "is_polar": true, "nearest_neighbours_Å": {"Ga–Si": 2.43, "La–Ga": 3.17}, "neighbours": {"La": "6 Ga (3 at 3.17 and 3 at 3.44 Å) and 6 Si (3 at 3.19 and 3 at 3.42 Å)", "Ga": "3 Si at 2.43 Å and 6 La (3 at 3.17 and 3 at 3.44 Å)", "Si": "3 Ga at 2.43 Å and 6 La (3 at 3.19 and 3 at 3.42 Å)"}, "lowest_mixture_of_other_formulas": [{"formula": "La3Ga4Si2", "space_group": "C2/m", "share_of_atoms": 0.75, "formation_energy_eV_per_atom": -0.827, "structure_is_from": "Alexandria"}, {"formula": "LaSi2", "space_group": "I4_1/amd", "share_of_atoms": 0.25, "formation_energy_eV_per_atom": -0.705, "structure_is_from": "the Materials Project"}], "energy_above_that_mixture_meV_per_atom": -4}, "notes_on_the_results": {"notes": ["The crystal lies 10 meV per atom above another structure of this formula, one from the Materials Project in space group I4_1md. That structure has a formation energy of −0.810 eV per atom and 22.4 Å³ per atom, and is listed with 6 atoms in its primitive cell. On its own mesh of k-points, that structure's gap is zero in r²SCAN.", "No lower state came from starting with parallel spins.", "It has no gap, as the valence and conduction bands overlap, by at least 0.65 eV."]}, "run_times": {"relaxation_and_ground_state": ["The learned potential PET-MAD, first guess at the structure, which DFT may not use (3 atoms): 16 s on 4 vCPUs (AMD EPYC).", "r²SCAN single point, 4 runs (3 atoms): from 5 s (144 k-points, spin-polarised) to 8 s (486 k-points, spin-polarised, light settings) on 4 vCPUs (AMD EPYC), summing to 25 s.", "r²SCAN relaxation (3 atoms, 600 k-points, 4 steps): 9 s on 4 vCPUs (AMD EPYC).", "r²SCAN relaxation (3 atoms, 3,645 k-points, 5 steps): 10 s on 16 vCPUs (AMD EPYC).", "r²SCAN single point with band energies, 3 runs (3 atoms, 900 k-points): from 7 s (bands at 30 k-points) to 13 s (bands at 376 k-points) on 4 vCPUs (AMD EPYC), summing to 27 s.", "r²SCAN single point with band energies (3 atoms, 900 k-points, bands at 1,249 k-points): 11 s on 16 vCPUs (AMD EPYC).", "Together these used 11 vCPU-minutes."]}}